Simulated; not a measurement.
{"formula": "LaNb4O6", "space_group": "P4/mmm", "property": "electric field gradients and quadrupole couplings", "method": {"name": "r²SCAN", "program": "dft", "known_error": "In our tests on 74 crystals, 83 quadrupole couplings of various elements lay typically 10% from the measured ones, and within 25% four times in five, though small ones can be far off."}, "notes": ["The gradients are for atoms at rest. Vzz is the tensor's principal value of largest size. A coupling is the size of eQVzz/h, for the isotope's tabulated quadrupole moment Q (Stone, IAEA, INDC(NDS)-0833, 2021). A site's number counts its element's sites in the structure's order."], "caution": "Some of these results are doubtful; see the notes after them.", "values": {"sites": {"La": {"Vzz_1e21_V_per_m2": 0.58, "asymmetry": 0.0, "isotope": "139La", "quadrupole_coupling_size_MHz": 2.88, "highest_NQR_line_MHz": 0.618}, "Nb1": {"Vzz_1e21_V_per_m2": -20.7, "asymmetry": 0.13, "Vzz_axis": "at right angles to c", "isotope": "93Nb", "quadrupole_coupling_size_MHz": 160, "highest_NQR_line_MHz": 26.6}, "Nb2": {"Vzz_1e21_V_per_m2": -11.7, "asymmetry": 0.0, "Vzz_axis": "along c (towards a neighbouring O)", "isotope": "93Nb", "quadrupole_coupling_size_MHz": 90.2, "highest_NQR_line_MHz": 15.0}, "O1": {"Vzz_1e21_V_per_m2": -0.62, "asymmetry": 0.0, "isotope": "17O", "quadrupole_coupling_size_MHz": 0.382, "highest_NQR_line_MHz": 0.115}, "O2": {"Vzz_1e21_V_per_m2": 1.94, "asymmetry": 0.0, "isotope": "17O", "quadrupole_coupling_size_MHz": 1.2, "highest_NQR_line_MHz": 0.36}, "O3": {"Vzz_1e21_V_per_m2": 0.24, "asymmetry": 0.56, "isotope": "17O", "quadrupole_coupling_size_MHz": 0.15, "highest_NQR_line_MHz": 0.043}}}, "structure": {"cell": {"a": 4.191, "c": 7.961}, "sites": [["La", "1a", 0, 0, 0], ["Nb", "2e", 0, 0.5, 0.5], ["Nb", "2h", 0.5, 0.5, 0.2558], ["O", "1b", 0, 0, 0.5], ["O", "1c", 0.5, 0.5, 0], ["O", "4i", 0, 0.5, 0.2278]], "relaxed_in": "r²SCAN", "starting_structure": "a calculated one, made by putting other elements into a structure from the Materials Project or the Crystallography Open Database and relaxing it with the learned potential PET-OMat"}, "ground_state": {"method": "r²SCAN", "program": "dft", "energy_above_hull_meV_per_atom": 81, "magnetic_order": "none"}, "notes_on_the_results": {"notes": ["By Löwdin's projections, Nb1's d orbitals hold 3.93 electrons, and dxy + dx²−y² − (dxz + dyz)/2 − dz² is −0.97, with z along the axis of Vzz; Nb2's d orbitals hold 3.69 electrons, and dxy + dx²−y² − (dxz + dyz)/2 − dz² is −0.44, with z along the axis of Vzz. These counts move charge from anions to cations, so they compare only between sites with like neighbours, and to about 0.03 electron. A positive imbalance makes Vzz more positive, but uneven p orbitals, which aren't counted, often outweigh it.", "At La, O1, O2 and O3, a coarser mesh of k-points may change the gradient by up to a quarter, or by 0.04 × 10²¹ V/m² where it is small."]}, "run_times": {"this_property": ["r²SCAN single point with electric field gradients (11 atoms, 1,296 k-points): 9 s on 16 vCPUs (AMD EPYC).", "r²SCAN single point with electric field gradients (11 atoms, 648 k-points): 14 s on 4 vCPUs (AMD EPYC).", "r²SCAN single point (11 atoms, 648 k-points): 32 s on 4 vCPUs (Intel Xeon).", "Together these used 5.5 vCPU-minutes."]}}